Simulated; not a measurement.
{"formula": "Ag2FeSn3Se8", "space_group": "R-3m", "property": "Mössbauer parameters", "of": {"nucleus": "119Sn"}, "method": {"name": "r²SCAN", "program": "dft", "known_error": "In our tests its isomer shifts missed 27 measured ones by 0.12 mm/s on average, and its splittings were typically a quarter off, and too large for tin(II)."}, "notes": ["The parameters are for atoms at rest. Velocities are for the γ ray of 23.87 keV. The splitting has the sign of eQVzz, for the excited level's tabulated quadrupole moment Q of −132 mb (Stone, IAEA, INDC(NDS)-0833, 2021).", "The hyperfine field rests on the calculated magnetic order, leaves out its orbital and dipolar parts, and isn't given as a value. At Sb in Pd₂MnSb it was 15% too large (Phys. Rev. C 13, OSTI 7362589).", "The isomer shift is against CaSnO₃ or SnO₂, from the density at the nucleus by a straight line that is fitted to the measured shifts of 27 sites. How well it ranks similar crystals hasn't been tested.", "Spin–orbit coupling is left out, which can move the gradients at and beside Sn. In our tests it moved some heavy elements' by next to nothing, and Bi's in Bi₂Se₃ by over half.", "The gradients are those of the magnetic state, whose order, uneven filling of the orbitals or slight distortion can give a site a gradient or an asymmetry that the structure's symmetry forbids.", "A range runs over a site's atoms, which the magnetic state makes differ.", "The remaining notes are on the crystal's structure and ground state.", "Without a U, r²SCAN can turn an insulating sulfide or selenide with moments into a metal, as r²SCAN did GaV₄S₈ in our tests, though most such metals had no gap in HSE06 either.", "r²SCAN can give a metal moments that are too large, or that the real one lacks, and can choose the wrong order."], "caution": "The crystal's structure or ground state is in some doubt; see the notes after the results.", "structure": {"cell": {"a": 7.974, "c": 19.186}, "sites": [["Ag", "6c", 0, 0, 0.3896], ["Fe", "3a", 0, 0, 0], ["Sn", "9d", 0.5, 0, 0.5], ["Se", "6c", 0, 0, 0.2475], ["Se", "18h", 0.1503, 0.8497, 0.0832]], "relaxed_in": "r²SCAN", "starting_structure": "a calculated one, made by putting other elements into a structure from the Materials Project or the Crystallography Open Database and relaxing it with the learned potential PET-OMat"}, "values": {"sites": {"Sn": {"isomer_shift_mm_per_s": {"from": 1.53, "to": 1.69}, "quadrupole_splitting_mm_per_s": {"from": -0.38, "to": -0.24}, "Vzz_1e21_V_per_m2": {"from": 2.84, "to": 4.43}, "asymmetry": {"from": 0.31, "to": 0.44}, "contact_hyperfine_field_T": null}}}, "ground_state": {"method": "r²SCAN", "program": "dft", "energy_above_hull_meV_per_atom": 12, "magnetic_order": "antiferromagnetic"}, "notes_on_the_results": {"notes": ["At Sn, a coarser mesh of k-points changes the quadrupole splitting by 0.05 mm/s.", "At Sn the calculation gives a contact hyperfine field of size 0.0 to 56.6 T.", "The remaining notes are on the crystal's structure and ground state.", "In its magnetic order, a distortion shifts atoms by up to 0.02 Å, which is averaged out in the structure that is given.", "Spin–orbit coupling takes the ground state's density of states at the Fermi level from 0.08 to 0.28 per eV per atom."]}, "run_times": {"this_property": ["r²SCAN single point with electric field gradients, 2 runs (28 atoms, spin-polarised): 1.9 min (81 k-points) and 2.5 min (160 k-points) on 16 vCPUs (AMD EPYC).", "r²SCAN single point (28 atoms, 147 k-points, spin-polarised): 3.0 min on 16 vCPUs (AMD EPYC).", "Together these used 2.0 vCPU-hours."]}}